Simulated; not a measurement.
{"formula": "NaSbS2", "space_group": "C2/c", "property": "relaxed structure and ground state", "method": {"name": "PBEsol", "program": "VASP 6.6.1", "in_general": "The crystal is relaxed with density functional theory in VASP, a plane-wave PAW code, using PBEsol, a GGA functional, with spin. DFT starts from a learned potential's guess (PET-MAD or PET-OMat) where that lies near the starting structure, and from the starting structure too where the guess goes far. A few collinear magnetic orders are tried wherever a moment survives, and the relaxation keeps the starting symmetry unless such an order lowers it. All this is at 0 K, for perfectly ordered crystals, without zero-point energy, spin–orbit coupling, a Hubbard U or long-range dispersion forces. VASP gives the energies, forces and stresses, and our own optimiser moves the atoms and the cell, with the stress corrected for the finite cutoff.", "caveats": ["It was published in P-1, but has C2/c within 0.1 Å."]}, "structure": {"cell": {"a": 8.081, "b": 8.114, "c": 6.811, "beta": 123.66}, "sites": [["Na", "4e", 0, 0.1332, 0.25], ["Sb", "4e", 0, 0.6051, 0.25], ["S", "8f", 0.2247, 0.4051, 0.2355]], "relaxed_in": "PBEsol", "starting_structure": "a measured one from the Crystallography Open Database", "before_relaxation": {"space_group": "P-1", "cell": {"a": 5.825, "b": 5.828, "c": 6.833, "alpha": 113.46, "beta": 113.48, "gamma": 90.07}, "sites": [["Na", "2i", 0.1338, 0.3684, 0.2495], ["Sb", "2i", 0.3972, 0.1027, 0.75], ["S", "2i", 0.1907, 0.8681, 0.2594], ["S", "2i", 0.3681, 0.6909, 0.7601]]}}, "values": {"volume_Å3_per_atom": 23.23, "density_g_per_cm3": 3.73, "formation_energy_eV_per_atom": -0.694, "band_gap_eV": 0.5, "least_direct_gap_eV": 0.63, "magnetic_order": "none"}, "measured": ["Measured at an unlisted temperature, in space group P-1: a = 5.825 Å, b = 5.828 Å, c = 6.833 Å, α = 113.46°, β = 113.48° and γ = 90.07° (Zhurnal Strukturnoi Khimii 20, 148, 1979; COD 1530128). The relaxed volume is 3.0% smaller. The relaxed crystal is more symmetric than the measured one: its cell's shape differs by strains of up to 1.4%, and its atoms are displaced by up to 0.08 Å."], "notes_on_the_results": {"notes": ["Relaxed NaSbS₂: space group C2/c, 8 atoms in the primitive cell, 23.23 Å³ per atom, 3.73 g/cm³", "The crystal began in space group P-1 with 8 atoms in the primitive cell, and ended within 0.03 Å of this higher symmetry.", "Neighbours: Na has 6 S (2 at 2.85, 2 at 2.89 and 2 at 2.95 Å) [NaS₆ octahedron, angles 80 to 99°]. Sb has 6 S (2 at 2.48, 2 at 2.75 and 2 at 3.26 Å). S has 3 Sb (1 at 2.48, 1 at 2.75 and 1 at 3.26 Å) and 3 Na (1 at 2.85, 1 at 2.89 and 1 at 2.95 Å). The shortest Sb–Sb distance is 3.81 Å and Na–Sb 3.83 Å.", "Formation energy: −0.694 eV per atom, from bcc Na (space group Im-3m), rhombohedral Sb (space group R-3m) and orthorhombic S₈ (space group Fddd).", "Magnetism: no moments survive from a start with parallel spins.", "Band gap (PBEsol): 0.50 eV, indirect, from the zone-boundary point k = (0, 1, 0) to a point near k = (0.95, 0.01, −0.57). The least direct gap is 0.63 eV, at the zone-boundary point k = (0, 1, 0). Here k is in the reciprocal axes of the conventional cell."]}, "run_times": {"this_calculation": ["VASP, PBEsol single point (8 atoms, 36 k-points, spin-polarised, light settings): 56 s on 16 vCPUs (Intel Xeon).", "The learned potential PET-OMat, finite-difference Hessian to precondition DFT's relaxation, 2 runs (8 atoms): 12 to 14 s each on 4 vCPUs (AMD EPYC).", "VASP, PBEsol relaxation, 2 runs (8 atoms, 4 steps): 2.1 min (4×4×4 k-mesh) and 2.5 min (120 k-points) on 16 vCPUs (AMD EPYC).", "VASP, PBEsol single point with band energies (8 atoms, 120 k-points, bands at 557 k-points): 4.4 min on 16 vCPUs (AMD EPYC).", "Together these used 2.7 vCPU-hours."]}}